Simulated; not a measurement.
{"formula": "SbTeSe3", "space_group": "P2_1/m", "property": "band gap", "method": {"name": "HSE06, without phonons or spin–orbit coupling, but for the values that name the coupling", "program": "dft", "known_error": "In our tests HSE06 closed several narrow gaps, of up to 0.3 eV, and an optical one of 0.75 eV. A zero can also be false where the real crystal has a lower symmetry."}, "notes": ["The calculation keeps the crystal's symmetry, so it could miss a gap that needs orbitals or charges to order, or atoms to pair."], "caution": "The crystal's structure or ground state is in some doubt; see the notes after the results.", "structure": {"cell": {"a": 5.43, "b": 4.465, "c": 13.124, "beta": 86.29}, "sites": [["Sb", "2e", -0.0084, 0.25, 0.1256], ["Te", "2e", 0.0737, 0.25, 0.6335], ["Se", "2e", 0.3298, 0.25, 0.7942], ["Se", "2e", 0.7371, 0.25, 0.9677], ["Se", "2e", 0.7355, 0.25, 0.4365]], "relaxed_in": "r²SCAN+rVV10", "starting_structure": "a calculated one from the Alexandria database"}, "values": {"band_gap_eV": 0.0, "band_gap_with_spin_orbit_eV": 0.0}, "ground_state": {"method": "r²SCAN+rVV10", "program": "dft", "energy_above_hull_meV_per_atom": 116, "band_gap_eV": 0.0, "band_gap_with_spin_orbit_eV": 0.0, "magnetic_order": "none"}, "notes_on_the_results": {"notes": ["When HSE06 is made self-consistent with spin–orbit coupling, there is still no gap.", "The remaining notes are on the crystal's structure and ground state.", "The crystal's relaxation moved far from the starting structure."]}, "run_times": {"this_property": ["HSE06 single point with band energies (10 atoms, 50 k-points, bands at 10 k-points): 4.4 min on 16 vCPUs (AMD EPYC).", "r²SCAN+SOC single point with band energies (10 atoms, 100 k-points, with a search for the band edges over many further k-points): 47 s on 16 vCPUs (AMD EPYC).", "HSE06+SOC single point with band energies (10 atoms, 50 k-points, bands at 4 k-points): 74 min on 32 vCPUs (AMD EPYC).", "r²SCAN single point (10 atoms, 32 k-points): 15 s on 4 vCPUs (AMD EPYC).", "r²SCAN single point (10 atoms, 288 k-points): 12 s on 16 vCPUs (AMD EPYC).", "r²SCAN single point with band energies (10 atoms, 144 k-points, bands at 226 k-points): 31 s on 16 vCPUs (AMD EPYC).", "Together these used 41 vCPU-hours."]}}